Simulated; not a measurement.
{"formula": "Na7In3Se8", "space_group": "P-1", "property": "refractive index and optical absorption", "method": {"name": "r²SCAN+rVV10 by independent particles, moved to HSE06's gap, without excitons, local fields, phonons or spin–orbit coupling", "program": "dft", "known_error": "In our tests on 54 crystals with direct gaps over 1.2 eV, it missed the refractive index measured below the gap by 3% on average, while Abbe numbers were about a quarter too high, and absorption near the edge was often only half the measured."}, "notes": ["The onsets share the error of HSE06's gap. In our tests on 150 semiconductors to which it gave 1 to 4 eV, HSE06 missed the measured gap by 0.3 eV on average, and was up to about 1 eV too narrow in ionic ones.", "The remaining notes are on the crystal's structure and ground state.", "The gap in r²SCAN+rVV10 is typically 20 to 30% too narrow, by our tests."], "caution": "Some of these results are doubtful; see the notes after them.", "values": {"refractive_index_at_long_wavelengths": 2.26, "electronic_permittivity": 5.11, "refractive_index_at_589_nm": 2.49, "refractive_index_at_589_nm_by_polarisation": {"at 38° from c": 2.44, "at 42° from b": 2.48, "at 15° from a": 2.54}, "birefringence_at_long_wavelengths": 0.069, "birefringence_at_589_nm": 0.102, "abbe_number": null, "onset_of_direct_absorption_at_1_per_μm_eV": 2.24, "onset_above_band_gap_eV": 0.14, "onset_of_direct_absorption_at_10_per_μm_eV": 3.29, "direct_absorption_at_589_nm_per_μm": 0.17, "efficiency_of_an_ideal_solar_cell_0.5_μm_thick_by_direct_absorption_percent": 17.1}, "structure": {"cell": {"a": 6.619, "b": 10.401, "c": 13.484, "alpha": 91.66, "beta": 90.17, "gamma": 90.33}, "sites": [["Na", "2i", 0.0163, 0.3771, 0.134], ["Na", "2i", 0.0215, 0.1401, 0.3762], ["Na", "2i", 0.2201, 0.89, 0.2263], ["Na", "2i", 0.2324, 0.3855, 0.7342], ["Na", "2i", 0.249, 0.6371, 0.4801], ["Na", "2i", 0.2421, 0.129, 0.983], ["Na", "2i", 0.3499, 0.3732, 0.3214], ["In", "2i", 0.3626, 0.6179, 0.0662], ["In", "2i", 0.3643, 0.1128, 0.5737], ["In", "2i", 0.372, 0.8447, 0.8055], ["Se", "2i", 0.2272, 0.6615, 0.6962], ["Se", "2i", 0.2393, 0.6148, 0.2444], ["Se", "2i", 0.242, 0.8344, 0.9924], ["Se", "2i", 0.2432, 0.3337, 0.5228], ["Se", "2i", 0.247, 0.0774, 0.7567], ["Se", "2i", 0.2458, 0.1572, 0.1931], ["Se", "2i", 0.2465, 0.9222, 0.4525], ["Se", "2i", 0.2472, 0.4185, 0.9532]], "relaxed_in": "r²SCAN+rVV10", "starting_structure": "a measured one from the Crystallography Open Database"}, "ground_state": {"method": "r²SCAN+rVV10", "program": "dft", "energy_above_hull_meV_per_atom": 1, "magnetic_order": "none"}, "notes_on_the_results": {"notes": ["Every transition is moved up by 0.43 eV, which makes the least direct gap 2.10 eV, as in HSE06. That is also its band gap.", "The transition across r²SCAN+rVV10's least direct gap, at Γ, is allowed: its Kane energy 2|p|²/m is 2.05 eV, as a mean over polarisations.", "Some polarisation reaches 1 per μm at 2.12 eV, and at 2.39 eV all of them do, a spread of 0.27 eV. The first polarisation lies at 13° from a and the last at 41° from b, 90° apart.", "Up to 9 eV, the mean ε₂, smoothed by 0.1 eV, has a peak of 7.5 at 6.3 eV.", "Light of 589 nm lies above the direct gap, so the index there is the real part of a complex one, which we haven't tested and which can change fast with the wavelength. The mean index rises by 0.1624 from 656 to 486 nm, for an Abbe number of 9.2, which doesn't count, since the crystal absorbs at or near those wavelengths.", "Sunlight (AM1.5G) offers 12.4 mA/cm² above the band gap of 2.10 eV, of which a film 500 nm thick on a mirror, with no reflection at its front, absorbs 10.3. With only the radiative loss of a perfect absorber with that gap, a film's efficiency would be 17.1%.", "Spin–orbit coupling, which is left out, narrows the band gap by 0.06 eV, and may move the onsets by as much."]}, "run_times": {"this_property": ["HSE06 single point with band energies (36 atoms, 6 k-points, bands at 7 k-points): 60 s on 32 vCPUs (AMD EPYC).", "r²SCAN+rVV10 single point with independent-particle optics (36 atoms, 24 k-points, 12-point k-mesh for the optics, 397 bands, k·p interpolation between the k-points): 70 s on 16 vCPUs (AMD EPYC).", "r²SCAN+rVV10 single point with independent-particle optics (36 atoms, 24 k-points, 1 k-point for the optics, 63 empty bands): 65 s on 16 vCPUs (AMD EPYC).", "Together these used 68 vCPU-minutes."]}}